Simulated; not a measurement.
{"formula": "KSeCN", "space_group": "P2_1/c", "property": "spin–orbit splittings at the band edges", "method": {"name": "r²SCAN with spin–orbit coupling", "program": "dft", "known_error": "In our tests on 11 semiconductors with no atom heavier than tellurium, r²SCAN's split-off energies were typically 5% under the measured ones (in Carrier and Wei, arXiv:cond-mat/0403409), while its gaps are usually too narrow, and its spin splittings have had only one test against measurement (Sakano et al., arXiv:1205.3005)."}, "notes": ["The bands, and so the gap, were made self-consistent with spin–orbit coupling, with no atom moved.", "The crystal has an inversion, which with time reversal keeps every level twofold, so no band's spins are split.", "The remaining notes are on the crystal's structure and ground state.", "The gap in r²SCAN+rVV10 is typically 20 to 30% too narrow, by our tests."], "caution": "Some of these results are doubtful; see the notes after them.", "values": {"r²SCAN_gap_without_the_coupling_eV": 4.42, "r²SCAN_gap_with_the_coupling_eV": 4.38, "valence_top_at": "Γ", "conduction_bottom_at": "Γ", "valence_spin_splitting_meV": 0, "valence_spin_splitting_coefficient_α_eV_Å": 0, "conduction_spin_splitting_meV": 0, "conduction_spin_splitting_coefficient_α_eV_Å": 0}, "structure": {"cell": {"a": 4.46, "b": 7.535, "c": 11.351, "beta": 102.85}, "sites": [["K", "4e", 0.1232, 0.2003, 0.4039], ["C", "4e", 0.3447, 0.7153, 0.3807], ["N", "4e", 0.2536, 0.6673, 0.9312], ["Se", "4e", 0.4863, 0.5393, 0.3024]], "relaxed_in": "r²SCAN+rVV10", "starting_structure": "a calculated one from the Materials Project"}, "ground_state": {"method": "r²SCAN+rVV10", "program": "dft", "energy_above_hull_meV_per_atom": 153, "magnetic_order": "none"}, "notes_on_the_results": {"notes": ["Without the coupling, the valence edge at Γ has three levels within 156 meV. With it, the second pair of levels there lies 80 meV lower than the first, and the third 224 meV lower. The closest fit to one threefold level has a split-off energy of 142 meV. That doesn't count as a value, since without the coupling another level lies only 195 meV beyond them, and may be among those pairs.", "Without the coupling, the conduction edge isn't a threefold level that lies clear of the other bands, so it gets no split-off energy."]}, "run_times": {"this_property": ["r²SCAN single point (16 atoms, 30 k-points): 10 s on 4 vCPUs (AMD EPYC).", "r²SCAN single point (16 atoms, 120 k-points): 12 s on 16 vCPUs (AMD EPYC).", "r²SCAN single point with band energies (16 atoms, 30 k-points, bands at 86 k-points): 15 s on 16 vCPUs (AMD EPYC).", "r²SCAN single point with band energies (16 atoms, 30 k-points, bands at 11 k-points): 14 s on 4 vCPUs (AMD EPYC).", "r²SCAN+SOC single point with band energies (16 atoms, 30 k-points, with a search for the band edges over many further k-points): 16 s on 16 vCPUs (AMD EPYC).", "Together these used 13 vCPU-minutes."]}}